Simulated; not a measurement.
{"formula": "Sr3Ni2In3", "space_group": "Cmcm", "property": "optical response and colour of a metal", "method": {"name": "r²SCAN", "program": "dft", "known_error": "In our tests on 21 metals, its reflectance near 633 nm missed the measured one by 4 percentage points in the median, but by 19 to 28 in copper, TiN and AuAl₂, and in an earlier test by 38 in VN."}, "notes": ["The spectrum is that of independent particles, without local fields or spin–orbit coupling. The free electrons' damping isn't calculated, but taken as 0.1 eV. The transitions between bands are smeared by 0.1 eV, and their lifetimes, which would smooth peaks and dips, are left out.", "A reflectance is a flat surface's at normal incidence, and the colour is that of its mirror reflection in daylight. They and ε are means over polarisations. The film is free-standing and has that mean ε, and the sunlight is AM1.5G. The sphere is far smaller than the wavelength, and a value for a range is a mean over photon energy.", "The lowest plasmon is taken as the first energy at which ε₁ rises through zero with an ε₂ under 2, or under 5 if that zero is sharp. The strongest peak of energy loss can lie far higher. Over 8 eV ε₁ often grazes zero, so the plasmon can be many eV wide, and another zero could have counted. Its energy hasn't been tested against measurement."], "structure": {"cell": {"a": 4.384, "b": 11.834, "c": 16.608}, "sites": [["Sr", "4c", 0, 0.1472, 0.25], ["Sr", "8f", 0, 0.4441, 0.106], ["Ni", "8f", 0, 0.2638, 0.6112], ["In", "4c", 0, 0.8505, 0.25], ["In", "8f", 0, 0.169, 0.0392]], "relaxed_in": "r²SCAN", "starting_structure": "a calculated one from the Alexandria database"}, "values": {"unscreened_plasma_energy_of_free_electrons_eV": 2.96, "least_unscreened_plasma_energy_over_polarisations_eV": 1.41, "polarisation_of_plasmon_and_onset": "along a", "lowest_plasmon_eV": 10.65, "interband_onset_eV": null, "reflectance_percent": {"450 nm": 52, "550 nm": 56, "633 nm": 58, "650 nm": 58}, "permittivity_at_633_nm": {"ε1": -4.9, "ε2": 14}, "interband_ε2": {"0.5 eV": 86, "0.75 eV": 48, "1 eV": 31, "1.25 eV": 19, "1.5 eV": 15, "2 eV": 13, "3 eV": 6.4, "5 eV": 3.5}, "plasmonic_quality_−ε1/ε2_at_633_nm": 0.36, "colour_CIELAB": {"L*": 80, "a*": 0, "b*": 3, "C*": 4}, "sunlight_absorbed_by_an_opaque_piece_percent": 39, "daylight_through_a_10_nm_film_percent": 36, "width_of_hyperbolic_range_eV": 0.0, "absorption_of_a_small_sphere_in_water_um2_per_um3": {"400 to 700 nm": 29, "700 to 1350 nm": 6.8}, "mean_interband_ε2_from_800_to_2500_nm": 35}, "ground_state": {"method": "r²SCAN", "program": "dft", "energy_above_hull_meV_per_atom": 89, "magnetic_order": "none"}, "notes_on_the_results": {"notes": ["The free electrons' plasma energy is 2.96 eV (4.4 along a, 1.4 along b and 2.3 along c). The plasmon is given for light polarised along a, where the crystal conducts best. That polarisation's ε₁ first rises through zero at 5.14 eV, but with an ε₂ of 3.1 that is too damped to count as a plasmon. With such a loss a zero counts only if its width is under a fifth of its energy, and this one's width is 3.19 eV. The lowest zero that is sharp, or has little loss, is the plasmon at 10.65 eV.", "For light polarised along a, the ε₂ of the transitions between bands is already over 1 at 0.3 eV, the lowest energy that is looked at, so no onset is given. A clear window, in which it stays under 1 just above the plasmon, is looked for only where the plasmon lies under 5 eV.", "At 633 nm, by axis, ε is −7.8 + 10i along a, 0.04 + 16i along b and −7.0 + 15i along c. Depending on the polarisation, it reflects 63% along a, 50% along b and 60% along c, a contrast of 13 points.", "The absorption of a small sphere of it in water has no strong, clear peak between 0.5 and 5 eV, but rises to 84 μm² per μm³ by 5 eV. The sphere's plasmon needs ε₁ near −3.5 and a small ε₂.", "From 5.15 eV to 5.72 eV, ε₁ is negative for one polarisation and positive for another, and that is the widest of several such stretches. But to count as hyperbolic it has to be larger in size than ε₂ in both, and no such range is 0.05 eV wide. Within that stretch it comes nearest at 5.44 eV, where ε is 0.45 + 3.5i along a, −0.12 + 3.6i along b and −0.78 + 3.9i along c.", "The remaining notes are on the crystal's structure and ground state.", "Another structure of this formula, one from Alexandria in space group C2/m, lies 47 meV per atom below the crystal."]}, "run_times": {"this_property": ["r²SCAN single point with independent-particle optics (16 atoms, 160 k-points, 40-point k-mesh for the optics, 276 bands, k·p interpolation between the k-points): 1.9 min on 16 vCPUs (Intel Xeon)."]}}